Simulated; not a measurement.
{"formula": "K2Cu3Ge5O14", "space_group": "P-1", "property": "electric field gradients and quadrupole couplings", "method": {"name": "r²SCAN+U (U = 3 eV on Cu)", "program": "dft", "known_error": "In our tests on 74 crystals, none a known magnet or with a U, 83 quadrupole couplings lay typically 10% from the measured ones, but small ones can be far off, and in four salts with nearly degenerate d orbitals Fe's Mössbauer splittings were mostly 1.6 to 3 times too large."}, "notes": ["The gradients are for atoms at rest. Vzz is the tensor's principal value of largest size. A coupling is the size of eQVzz/h, for the isotope's tabulated quadrupole moment Q (Stone, IAEA, INDC(NDS)-0833, 2021). A site's number counts its element's sites in the structure's order.", "The gradients are those of the magnetic state, whose order, uneven filling of the orbitals or slight distortion can give a site a gradient or an asymmetry that the structure's symmetry forbids. Where it makes a site's atoms differ, the largest is given. An NQR line leaves out the hyperfine field of that order, which would split it.", "The remaining notes are on the crystal's structure and ground state.", "In our tests on ten oxides and oxychlorides of divalent Cu, the gap in r²SCAN with a U missed measured ones by 0.4 eV on average, and was from 1.0 too narrow to 0.4 too wide.", "r²SCAN+U can choose the wrong magnetic order, or give one to a crystal that really has none."], "caution": "Some of these results are doubtful; see the notes after them.", "values": {"sites": {"K": {"Vzz_1e21_V_per_m2": 1.87, "asymmetry": 0.95, "isotope": "39K", "quadrupole_coupling_size_MHz": 2.72, "highest_NQR_line_MHz": 1.55}, "Cu1": {"Vzz_1e21_V_per_m2": -13.4, "asymmetry": 0.16, "Vzz_axis": "at 90° to its shortest bond (to O)", "isotope": "63Cu", "quadrupole_coupling_size_MHz": 71.2, "highest_NQR_line_MHz": 35.8}, "Cu2": {"Vzz_1e21_V_per_m2": -13.1, "asymmetry": 0.2, "Vzz_axis": "at 87° to its shortest bond (to O)", "isotope": "63Cu", "quadrupole_coupling_size_MHz": 69.9, "highest_NQR_line_MHz": 35.2}, "Ge1": {"Vzz_1e21_V_per_m2": -10.3, "asymmetry": 0.29, "isotope": "73Ge", "quadrupole_coupling_size_MHz": 48.7, "highest_NQR_line_MHz": 8.06}, "Ge2": {"Vzz_1e21_V_per_m2": -7.02, "asymmetry": 0.36, "isotope": "73Ge", "quadrupole_coupling_size_MHz": 33.3, "highest_NQR_line_MHz": 5.49}, "Ge3": {"Vzz_1e21_V_per_m2": -7.18, "asymmetry": 0.73, "isotope": "73Ge", "quadrupole_coupling_size_MHz": 34.0, "highest_NQR_line_MHz": 5.42}, "O1": {"Vzz_1e21_V_per_m2": 9.14, "asymmetry": 0.35, "isotope": "17O", "quadrupole_coupling_size_MHz": 5.66, "highest_NQR_line_MHz": 1.66}, "O2": {"Vzz_1e21_V_per_m2": 11.2, "asymmetry": 0.54, "isotope": "17O", "quadrupole_coupling_size_MHz": 6.91, "highest_NQR_line_MHz": 1.97}, "O3": {"Vzz_1e21_V_per_m2": 10.6, "asymmetry": 0.75, "isotope": "17O", "quadrupole_coupling_size_MHz": 6.58, "highest_NQR_line_MHz": 1.81}, "O4": {"Vzz_1e21_V_per_m2": 11.1, "asymmetry": 0.41, "isotope": "17O", "quadrupole_coupling_size_MHz": 6.88, "highest_NQR_line_MHz": 2.0}, "O5": {"Vzz_1e21_V_per_m2": 6.49, "asymmetry": 0.52, "isotope": "17O", "quadrupole_coupling_size_MHz": 4.02, "highest_NQR_line_MHz": 1.15}, "O6": {"Vzz_1e21_V_per_m2": 9.52, "asymmetry": 0.52, "isotope": "17O", "quadrupole_coupling_size_MHz": 5.89, "highest_NQR_line_MHz": 1.69}, "O7": {"Vzz_1e21_V_per_m2": 11.2, "asymmetry": 0.68, "isotope": "17O", "quadrupole_coupling_size_MHz": 6.91, "highest_NQR_line_MHz": 1.93}}}, "structure": {"cell": {"a": 6.212, "b": 7.169, "c": 7.846, "alpha": 81.6, "beta": 71.51, "gamma": 80.2}, "sites": [["K", "2i", 0.2727, 0.514, 0.8413], ["Cu", "1a", 0, 0, 0], ["Cu", "2i", 0.3438, 0.0277, 0.6723], ["Ge", "1d", 0.5, 0, 0], ["Ge", "2i", 0.1734, 0.7301, 0.3036], ["Ge", "2i", 0.2101, 0.2622, 0.3145], ["O", "2i", 0.0556, 0.1843, 0.7809], ["O", "2i", 0.08, 0.7223, 0.544], ["O", "2i", 0.2292, 0.1729, 0.1152], ["O", "2i", 0.2665, 0.498, 0.2348], ["O", "2i", 0.3165, 0.8929, 0.9072], ["O", "2i", 0.3985, 0.1621, 0.4356], ["O", "2i", 0.4287, 0.828, 0.2187]], "relaxed_in": "r²SCAN+U (U = 3 eV on Cu)", "starting_structure": "a calculated one from the Materials Project"}, "ground_state": {"method": "r²SCAN+U", "program": "dft", "energy_above_hull_meV_per_atom": 16, "magnetic_order": "antiferromagnetic"}, "notes_on_the_results": {"notes": ["By Löwdin's projections, Cu1's d orbitals hold 9.27 electrons, and dxy + dx²−y² − (dxz + dyz)/2 − dz² is −0.64, with z along the axis of Vzz; Cu2's d orbitals hold 9.26 electrons, and dxy + dx²−y² − (dxz + dyz)/2 − dz² is −0.65, with z along the axis of Vzz. These counts move charge from anions to cations, so they compare only between sites with like neighbours, and to about 0.03 electron. A positive imbalance makes Vzz more positive, but uneven p orbitals, which aren't counted, often outweigh it.", "Where the asymmetry is near 1, Vzz's sign and axis say little.", "The remaining notes are on the crystal's structure and ground state.", "The electrons with a U may settle in several states, and this is the lowest that a search found in this cell."]}, "run_times": {"this_property": ["r²SCAN+U single point with electric field gradients (48 atoms, 72 k-points, spin-polarised): 2.1 min on 16 vCPUs (AMD EPYC).", "r²SCAN+U single point (48 atoms, 72 k-points, spin-polarised): 2.4 min on 16 vCPUs (AMD EPYC).", "Together these used 73 vCPU-minutes."]}}